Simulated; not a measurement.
{"formula": "BaCrO4", "space_group": "Pnma", "property": "Bader charges", "method": {"name": "r²SCAN, with Bader's analysis of the density", "program": "our DFT code", "known_error": "In our tests on over 100 crystals, our DFT code's and VASP's mean charges of an element differed by 0.01 e in the median, and by about 0.3 e at most, in perchlorates, where our DFT code's match a calculation with all the electrons."}, "notes": ["A Bader charge is not an oxidation state: in a salt it's usually smaller, and in an alloy it also counts how the atoms share the space.", "Our own script averages the atoms' charges, and gives any maximum of the density on a bond between two like atoms of a non-metal or metalloid to those atoms.", "The remaining notes are on the crystal's structure and ground state.", "In a chromate or an alkali metal's vanadate, the gap in r²SCAN can be too wide, as four were by 15 to 23% in our tests."], "structure": {"cell": {"a": 9.102, "b": 5.534, "c": 7.337}, "sites": [["Ba", "4c", 0.1836, 0.25, 0.1556], ["Cr", "4c", 0.058, 0.25, 0.6939], ["O", "4c", 0.1822, 0.25, 0.5334], ["O", "4c", 0.3907, 0.25, 0.8856], ["O", "8d", 0.0816, 0.0091, 0.8222]], "relaxed_in": "r²SCAN", "starting_structure": "a calculated one from the Materials Project"}, "values": {"mean_charges_e": {"Ba": 1.71, "Cr": 2.17, "O": -0.97}, "mean_basin_volumes_Å3": {"Ba": 23.5, "Cr": 7.0, "O": 15.5}}, "ground_state": {"method": "r²SCAN", "program": "our DFT code", "energy_above_hull_meV_per_atom": 0, "magnetic_order": "none"}, "run_times": {"this_property": ["Our DFT code, r²SCAN single point with Bader charges (24 atoms, 96 k-points): 47 s on 4 vCPUs (Intel Xeon)."]}}